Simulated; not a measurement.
{"formula": "Ti4Ga5Al", "space_group": "P4/m", "property": "plasma frequency and Fermi velocity", "method": {"name": "r²SCAN", "program": "The DFT code and BoltzTraP2 26.3.1", "known_error": "In our tests on 28 metals, its plasma frequencies missed the measured ones by 13% in the median and were mostly too high, most of all in the magnets Fe and FeSn, at 1.7 and 2.6 times the measured."}, "notes": ["BoltzTraP2 interpolated the bands from 496 irreducible k-points. The sums over the Fermi surface are at 300 K, without spin–orbit coupling. The plasma frequency is Drude's, unscreened. All electrons are taken to have one mean free path λ, which isn't calculated. Correlations that make electrons heavier are left out."], "structure": {"cell": {"a": 6.244, "c": 3.957}, "sites": [["Ti", "4j", 0.1223, 0.3025, 0], ["Ga", "1b", 0, 0, 0.5], ["Ga", "4k", 0.1872, 0.6022, 0.5], ["Al", "1c", 0.5, 0.5, 0]], "relaxed_in": "r²SCAN", "starting_structure": "a calculated one from the Open Quantum Materials Database"}, "values": {"plasma_frequency_eV": 3.64, "rms_fermi_velocity_1e5_m_per_s": 3.75, "resistivity_times_mean_free_path_1e-16_ohm_m2": 15.1, "lowest_plasma_frequency_eV": 3.07, "highest_plasma_frequency_eV": 3.89, "resistivity_times_mean_free_path_along_best_axis_1e-16_ohm_m2": 14.0, "resistivity_times_mean_free_path_along_worst_axis_1e-16_ohm_m2": 17.6}, "ground_state": {"method": "r²SCAN", "program": "dft", "energy_above_hull_meV_per_atom": 8, "magnetic_order": "none"}, "notes_on_the_results": {"notes": ["The plasma frequency is 3.89 eV in the ab plane and 3.07 along c, with a root mean square of 3.64. On their own k-mesh, these sums have 0.55 states per eV and atom at the Fermi level.", "The resistivity times λ is 14.0 × 10⁻¹⁶ Ω m² in the ab plane and 17.6 along c, with a harmonic mean of 15.1.", "The remaining notes are on the crystal's structure and ground state.", "The crystal lies 8 meV per atom above another structure of this formula, one from OQMD in space group P4/m too but with its atoms arranged differently."]}, "run_times": {"this_property": ["r²SCAN single point with band energies (10 atoms, 300 k-points, bands at 80 k-points): 16 s on 4 vCPUs (AMD EPYC).", "r²SCAN single point with band energies, 4 runs (10 atoms, 300 k-points): from 8 s (bands at 204 k-points) to 12 s (bands at 320 k-points) on 16 vCPUs (AMD EPYC), summing to 38 s.", "BoltzTraP2, band interpolation and Boltzmann transport, 3 runs (10 atoms): from 3 s (4 bands, 80 irreducible k-points) to 4 s (5 bands, 496 irreducible k-points) on 4 vCPUs (AMD EPYC), summing to 10 s.", "Together these used 12 vCPU-minutes."]}}